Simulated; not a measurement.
{"formula": "Ti6Ga2O", "space_group": "Fm-3m", "property": "band gap under pressure", "method": {"name": "r²SCAN, from cells of slightly less and more volume with the shape and atoms relaxed, at 0 K", "program": "dft", "known_error": "In our tests of r²SCAN on nine mostly stiff crystals without moments, the gap's dE/d ln V was on average 1.0 eV from the measured one and its dE/dP 7 meV per GPa, though a soft crystal's error per GPa can be many times that."}, "notes": ["The remaining notes are on the crystal's structure and ground state.", "In an intermetallic compound, boride, carbide or silicide of a transition metal, the gap in r²SCAN can be too wide as well as too narrow."], "caution": "Some of these results are doubtful; see the notes after them.", "values": {"gap_slope_with_pressure_meV_per_GPa": -2.5, "gap_slope_with_log_volume_eV": 0.37, "least_direct_gap_slope_with_log_volume_eV": 0.28, "hydrostatic_bulk_modulus_GPa": 146}, "structure": {"cell": {"a": 8.091}, "sites": [["Ti", "24e", 0.2597, 0, 0], ["Ga", "8c", 0.25, 0.25, 0.25], ["O", "4a", 0, 0, 0]], "relaxed_in": "r²SCAN", "starting_structure": "a calculated one from the Alexandria database"}, "ground_state": {"method": "r²SCAN", "program": "dft", "energy_above_hull_meV_per_atom": 27, "band_gap_eV": 0.13, "magnetic_order": "none"}, "notes_on_the_results": {"notes": ["With 1% less and more volume (steps of 0.01 in ln V), and the shape and atoms relaxed, the pressure changes by +1.49 and −1.43 GPa, which is a bulk modulus of 146 GPa.", "The r²SCAN gap changes by −3 meV when squeezed and by +4 meV when stretched, so dE/d ln V is 0.37 eV and dE/dP is −2.5 meV per GPa.", "The least direct gap changes by −3 meV when squeezed and by +3 meV when stretched, so its dE/d ln V is 0.28 eV and its dE/dP is −1.9 meV per GPa.", "A slope of under 1 eV in the volume is within the method's error, so even its sign is unsure."]}, "run_times": {"this_property": ["r²SCAN relaxation in a fixed cell, 3 runs (9 atoms, 7×7×7 k-mesh): from 7 s (1 step) to 10 s (3 steps) on 4 vCPUs (AMD EPYC), summing to 25 s.", "r²SCAN single point with band energies, 3 runs (9 atoms, 6×6×6 k-mesh, bands at 49 k-points): 10 s each on 4 vCPUs (AMD EPYC), summing to 30 s.", "Together these used 3.7 vCPU-minutes."]}}